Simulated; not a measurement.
{"formula": "Na2HgCdF8", "space_group": "P-1", "property": "band gap", "method": {"name": "HSE06, without phonons or spin–orbit coupling", "program": "dft", "known_error": "We have no test on such magnets, and in our tests on 44 magnetic insulators of 3d metals HSE06 missed the measured gap by 0.7 eV on average."}, "notes": ["The least direct gap is taken within one spin.", "HSE06 with spin–orbit coupling isn't set up here for magnets.", "Spin–orbit coupling, which is left out, may change this gap.", "Coordinates of k are in the reciprocal axes of the conventional cell.", "The remaining notes are on the crystal's structure and ground state.", "Without a U, r²SCAN can turn an insulating oxide or halide with moments into a metal.", "r²SCAN can give a metal moments that are too large, or that the real one lacks, and can choose the wrong order."], "values": {"band_gap_eV": 0.49, "gap_type": "indirect", "valence_top_at": "zone-boundary point k = (0.5, 0, 0.5)", "conduction_bottom_at": "zone-boundary point k = (0, 0, 0.5)", "least_direct_gap_eV": 0.54, "least_direct_gap_at": "zone-boundary point k = (0, 0.5, 0.5)", "band_gap_with_spin_orbit_eV": null, "sizes_of_the_largest_moments_within_atomic_spheres_μB": {"Hg": 0.34, "F": 0.2, "Cd": 0.19}}, "structure": {"cell": {"a": 3.86, "b": 5.425, "c": 7.762, "alpha": 83.59, "beta": 88.55, "gamma": 83.7}, "sites": [["Na", "2i", 0.4986, 0.4929, 0.2597], ["Hg", "1a", 0, 0, 0], ["Cd", "1b", 0, 0, 0.5], ["F", "2i", 0.0437, 0.2469, 0.2745], ["F", "2i", 0.0586, 0.2268, 0.7756], ["F", "2i", 0.4399, 0.7596, 0.9774], ["F", "2i", 0.4635, 0.766, 0.4705]], "relaxed_in": "r²SCAN", "starting_structure": "a calculated one from the Alexandria database"}, "ground_state": {"method": "r²SCAN", "program": "dft", "energy_above_hull_meV_per_atom": 34, "band_gap_eV": 0.0, "band_gap_with_spin_orbit_eV": 0.0, "magnetic_order": "ferrimagnetic", "kind_of_order_is_decided_in_this_method": false}, "notes_on_the_results": {"notes": ["Both edges belong to the spin of the positive moments.", "The remaining notes are on the crystal's structure and ground state.", "The ground state's Fermi level lies about 0.2 eV above a gap of about 0.3 eV, with 1 electron between them for every 12 atoms, and about 0.3 eV below a gap of about 0.4 eV, with 1 hole between them for every 12 atoms."]}, "run_times": {"this_property": ["HSE06 single point with band energies, 2 runs (12 atoms, 105 k-points, spin-polarised): 70 s (bands at 7 k-points) and 1.7 min (bands at 17 k-points) on 16 vCPUs (Intel Xeon)."]}}